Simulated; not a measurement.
{"formula": "Cu4HfSe4", "space_group": "I-42m", "property": "orbital make-up of the electronic states", "method": {"name": "r²SCAN, with Löwdin's projections of the states", "program": "our DFT code", "known_error": "In our tests on 61 crystals, our DFT code and VASP agreed within 0.05 eV on a centre and 1 point on a share nine times in ten, but another choice of orbitals often changes a share by 10 to 60% of itself, and typically moves a centre by 0.1 eV, or by 0.3 for an early metal's d and 0.7 for a metal's p."}, "notes": ["Our DFT code projects the states on free atoms' orbitals, made orthogonal by Löwdin's method, and our own script averages over energy, so counts and shares are approximate.", "A shell's centre is the mean energy of the middle 80% of its filled states, over all its element's atoms, and its marks are the means around their 10% and 90% points. Its count includes its share of the bonds, so a formally empty shell has one too.", "Energies are from the valence-band top, and states are counted down to −12 eV, or −17 for Hf 5d and Se 4p. A shell may have gaps between its marks, so its centre is a mean and needn't be a level. Weight in a distant band can pull a mark far out, and the centre too.", "The shares of the highest filled and the lowest empty state are means over any states that are degenerate with them. Those within 0.3 eV can differ, since a flatter band nearby can outweigh that state.", "These states are calculated without spin–orbit coupling, which would split Hf 5d and Se 4p.", "The remaining notes are on the crystal's structure and ground state.", "r²SCAN puts Cu's and Ag's filled d levels too high, so such a compound's gap is typically 0.6 to 1.1 eV too narrow, and can close."], "caution": "Some of these results are doubtful; see the notes after them.", "values": {"filled_shells": {"Cu 3d": {"electrons_per_atom": 9.8, "centre_eV": -2.0, "lower_mark_eV": -3.6, "upper_mark_eV": -0.9}, "Hf 5d": {"electrons_per_atom": 3.2, "centre_eV": null, "lower_mark_eV": null, "upper_mark_eV": -0.8}, "Se 4p": {"electrons_per_atom": 4.7, "centre_eV": -3.61, "lower_mark_eV": -5.4, "upper_mark_eV": -0.8}}, "shares_within_0.3_eV_of_the_valence_band_top_percent": {"Cu 3d": 49, "Se 4p": 38, "Hf 5d": 10, "the rest": 4}, "shares_within_0.3_eV_of_the_conduction_band_bottom_percent": {"Hf 5d": 19, "Se 4p": 6, "Cu 3d": 3, "the rest": 72}, "shares_of_the_highest_filled_state_percent": {"Cu 3d": 49, "Se 4p": 31, "Hf 5d": 17, "the rest": 3}, "shares_of_the_lowest_empty_state_percent": {"Se 4p": 2, "Cu 3d": 1, "the rest": 97}}, "structure": {"cell": {"a": 5.704, "c": 11.436}, "sites": [["Cu", "4c", 0, 0.5, 0], ["Cu", "4e", 0, 0, 0.2449], ["Hf", "2a", 0, 0, 0], ["Se", "8i", 0.2446, 0.2446, 0.3729]], "relaxed_in": "r²SCAN", "starting_structure": "a calculated one from the Alexandria database"}, "ground_state": {"method": "r²SCAN", "program": "our DFT code", "energy_above_hull_meV_per_atom": 48, "magnetic_order": "none"}, "notes_on_the_results": {"notes": ["Part of Hf 5d lies far down, among the s bands, which pull its lower mark down to −9.2 eV, and can pull its centre too, which comes out at −3.32 eV, so neither is given as a value.", "The rest of the states lies in shells that aren't named, such as most elements' outer s, or in no orbital, as between the atoms. At the conduction-band bottom it is so large that the named shells are a poor description. Most metals' empty p shells aren't projected on, so their neighbours' counts and shares take in part of that weight."]}, "run_times": {"this_property": ["Our DFT code, r²SCAN single point with density of states (9 atoms, 5×5×5 k-mesh, 11×11×11 k-mesh for the density of states): 27 s on 16 vCPUs (AMD EPYC)."]}}